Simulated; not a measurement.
{"formula": "AlN", "space_group": "P6_3mc", "property": "a dopant's or impurity's charge states, levels and formation energy", "of": {"defect": "Li on Al's site"}, "series": ["Guests on Al's site in AlN (P6_3mc)", "Li on Al's site in different crystals"], "results": {"r²SCAN": {"method": {"name": "r²SCAN supercell at one k-point, searched from several starting structures in PBEsol, with more supplied afterwards, corrected for its size, and set against HSE06's band edges, with the energies of the states that are stable or nearly so from a larger supercell of 156 atoms", "program": "VASP 6.6.1 for the supercells and the alignment of the band edges, and our DFT code for the host's permittivities, gap in HSE06 and competing phases, with our own scripts for the search, the relaxations and the size correction", "known_error": "As it's run here, against 16 measured levels of s and p elements on a site (12 in Si or Ge), this method was 0.09 eV off on average, or 7% of the gap (34% at worst), where guessing mid-gap is 31% off. That passed our mark. It gave no value for 2 more. The tests of the method as it's run here weren't blind: the calculation, and our rules for which values count, were refined after results on those cases had been seen, though nothing was fitted to them. Localised holes have come out as much as 0.8 eV too deep, which for Zn in Ga₂O₃ was 108% of the measured depth. Formation energies were checked only for 8 interstitial 3d metals in Si, and were 0.43 eV (16%) from measured ones on average, and mostly too low.", "formation_energies": "They are VASP's, all lowered by 0.05 eV, which is our DFT code's difference from it on single points at a charge of −2, each with its own elements. That is because VASP's PAW files here are lighter."}, "values": {"host_band_gap_in_HSE06_eV": 5.6, "transition_levels": [{"charges": "+4/0", "above_valence_band_eV": null, "below_conduction_band_eV": null}, {"charges": "0/-1", "above_valence_band_eV": null, "below_conduction_band_eV": null}, {"charges": "-1/-2", "rests_on": "the carrier's orbital in the distorted cell without it, which avoids self-interaction", "above_valence_band_eV": 2.14, "below_conduction_band_eV": 3.45, "kind": "hole localised at the defect"}], "formation_energy_with_fermi_level_at_valence_band_top_eV": {"+4": 3.61, "+3": 4.03, "+2": 4.71, "0": null, "-1": 5.7, "-2": 7.84}, "formation_energy_with_fermi_level_in_mid_gap_eV": 2.25, "growth_for_these_energies": {"favours_the_defect": "most", "chemical_potentials_from_elements_at_0_K_eV": {"Li": -0.56, "Al": -2.23}, "in_equilibrium_with": ["N₂ gas at 1000 K and 1 bar", "solid Li₃AlN₂ from the Materials Project"]}, "unpaired_electrons": {"+4": 0, "0": 2, "-1": 1, "-2": 0}, "capture_of_a_carrier": {"charge_before": -1, "captures": "electron", "zero_phonon_line_eV": 3.45, "relaxation_energy_eV": 0.79, "mean_phonon_energy_meV": 76, "huang_rhys_factor": 10.4, "classical_barrier_to_nonradiative_capture_eV": 2.23, "emission_peak_if_radiative_eV": 2.66, "emission_width_at_300_K_eV": 0.61}}, "bader_charges": {"method": "Bader's partition of r²SCAN's density in our DFT code, on VASP's structures and spins, in units of e. They are usually much smaller than formal charges.", "by_the_cell's_charge": {"+4": {"guest": 0.87, "atom_that_it_replaces": 2.5, "nearest_neighbours": [{"element": "N", "count": 3, "mean_charge": -1.63, "in_the_perfect_crystal": -2.5}]}, "0": {"guest": 0.87, "atom_that_it_replaces": 2.5, "nearest_neighbours": [{"element": "N", "count": 4, "mean_charge": -2.16, "in_the_perfect_crystal": -2.5}]}, "−2": {"guest": 0.87, "atom_that_it_replaces": 2.5, "nearest_neighbours": [{"element": "N", "count": 4, "mean_charge": -2.47, "in_the_perfect_crystal": -2.5}]}}}, "second_code": {"method": "Our DFT code repeated the stable states in r²SCAN as single points on VASP's structures and spins, with its own PAW files and its own energies of the elements. It then searched each for a lower electronic state, with the spin free and the atoms held. The structures, the band edges, any change in a larger supercell and any hydrogen-like estimate are taken from the first calculation, so those aren't checked. For a localised carrier only the closed shell at its structure was repeated, since its energy is taken from that.", "levels_above_valence_band": {"(−1/−2)": {"VASP_eV": 2.14, "dft_eV": 2.13, "difference_as_percent_of_the_gap": -0.3}}, "formation_energy_from_the_elements_in_mid_gap": {"VASP_eV": 3.96, "dft_eV": 3.91, "difference_as_percent": -1.3}, "search_by_charge": {"+4": "It found no state more than 0.05 eV lower.", "0": "It found no state more than 0.05 eV lower.", "−2": "It found no state more than 0.05 eV lower."}}}, "HSE06": {"method": {"name": "HSE06 supercell at one k-point, with the atoms relaxed from where r²SCAN left them after a search in PBEsol, and from its own state with a further hole, and from the structures that were supplied afterwards, and corrected for its size, with r²SCAN's changes of energy in a larger supercell of 156 atoms", "program": "Our DFT code, after the semilocal runs in VASP 6.6.1, with our own scripts for the search, the relaxations and the size correction", "known_error": "As it's run here, against 18 measured levels of s and p elements on a site (13 in Si or Ge), this method was 0.08 eV off on average, or 9% of the gap (36% at worst), and mostly too high, where guessing mid-gap is 32% off. That passed our mark. The tests of the method as it's run here weren't blind: the calculation, and our rules for which values count, were refined after results on those cases had been seen, though nothing was fitted to them. It usually binds a localised hole less deeply than the study in r²SCAN does."}, "values": {"host_band_gap_eV": 5.6, "stable_charges": [4, 1, 0, -1, -2], "further_charges_may_be_stable": true, "transition_levels": [{"charges": "+4/+1", "above_valence_band_eV": 0.27, "below_conduction_band_eV": 5.33}, {"charges": "+1/0", "above_valence_band_eV": 0.49, "below_conduction_band_eV": 5.11}, {"charges": "0/-1", "above_valence_band_eV": 1.08, "below_conduction_band_eV": 4.52}, {"charges": "-1/-2", "above_valence_band_eV": 1.81, "below_conduction_band_eV": 3.78}], "capture_of_a_carrier": {"charge_before": -1, "captures": "electron", "zero_phonon_line_eV": 3.78, "relaxation_energy_eV": 0.75, "mean_phonon_energy_meV": 77, "huang_rhys_factor": 9.7, "classical_barrier_to_nonradiative_capture_eV": 3.05, "emission_peak_if_radiative_eV": 3.03, "emission_width_at_300_K_eV": 0.6}}}, "DD-RSH-CAM": {"method": {"name": "DD-RSH-CAM supercell at one k-point, with the atoms relaxed from where r²SCAN left them after a search in PBEsol, and from its own state with a further hole, and from the structures that were supplied afterwards, and corrected for its size, with r²SCAN's changes of energy in a larger supercell of 156 atoms", "program": "Our DFT code, after the semilocal runs in VASP 6.6.1, with our own scripts for the search, the relaxations and the size correction", "known_error": "As it's run here, against 16 measured levels of s and p elements on a site (13 in Si or Ge), this method was 0.10 eV off on average, or 10% of the gap (42% at worst), and mostly too high, where guessing mid-gap is 31% off. That passed our mark. It gave no value for 2 more. The tests of the method as it's run here weren't blind: the calculation, and our rules for which values count, were refined after results on those cases had been seen, though nothing was fitted to them. Localised holes have come out over 1 eV too deep, which for Li in MgO is over 150% of the measured depth."}, "values": {"host_band_gap_eV": 6.4, "stable_charges": [4, 1, 0, -1, -2], "further_charges_may_be_stable": true, "transition_levels": [{"charges": "+4/+1", "above_valence_band_eV": 0.77, "below_conduction_band_eV": 5.63}, {"charges": "+1/0", "above_valence_band_eV": 1.17, "below_conduction_band_eV": 5.22}, {"charges": "0/-1", "above_valence_band_eV": 1.78, "below_conduction_band_eV": 4.62}, {"charges": "-1/-2", "above_valence_band_eV": 2.51, "below_conduction_band_eV": 3.88}], "capture_of_a_carrier": {"charge_before": -1, "captures": "electron", "zero_phonon_line_eV": 3.88, "relaxation_energy_eV": 0.88, "mean_phonon_energy_meV": 77, "huang_rhys_factor": 11.3, "classical_barrier_to_nonradiative_capture_eV": 2.59, "emission_peak_if_radiative_eV": 3.01, "emission_width_at_300_K_eV": 0.64}}}}, "formation_energy_from_the_elements_in_mid_gap": {"about": "The guest comes from its element at 0 K, and any atom that it replaces returns to its own, so no compound limits their chemical potentials. The Fermi level is in the middle of HSE06's gap, and each method has its own lowest charge there. The elements have r²SCAN's structures and magnetic orders in each method, but for weak moments and moves worth under 0.05 eV, and any change that r²SCAN found in a larger supercell is added in each, unless the notes on HSE06 say otherwise. Unless it's noted otherwise, the r²SCAN and rev-vdW-DF2 values are VASP's, shifted by our DFT code's difference from it on single points in r²SCAN. The HSE06 value comes from the same code and supercells as its levels, with no dispersion forces. The rev-vdW-DF2 value comes from single points in VASP on r²SCAN's structures and spins, at each charge within 0.5 eV of the lowest in r²SCAN. HSE06's and rev-vdW-DF2's formation energies haven't been checked against measurements.", "r²SCAN": {"program": "VASP, shifted towards our DFT code", "charge": -2, "energy_eV": 3.91}, "HSE06": {"program": "our DFT code", "charge": -2, "energy_eV": 3.85, "by_charge_with_fermi_level_at_valence_band_top_eV": {"+4": 5.26, "+1": 6.07, "0": 6.56, "−1": 7.63, "−2": 9.45}}, "rev-vdW-DF2": {"program": "VASP, shifted towards our DFT code", "charge": -2, "energy_eV": 3.65}, "agreement": {"on_the_sign": "they agree", "spread_eV": 0.26, "spread_as_percent_of_the_mean_size": 7}}, "explaining_quantities": {"about": "These are for the first supercell, and the charges that came out stable, except those whose energy is only an estimate. Each functional relaxes from the last one's structure, and stops once it's predicted to gain under 8 meV more (16 in r²SCAN, after its first step), so distances may be a few hundredths of an Å off its own minimum, or still the last one's. One k-point can split bonds that should be equal, by as much as 6% for a soft centre in a narrow gap, and so a splitting of that size doesn't show a real distortion. A guest's move off its site may be false too. Orbitals are Kohn–Sham ones at the supercell's one k-point, which misses the band edges, and count from that functional's own valence-band top with no correction for the cell's charge, so they aren't transition levels. The nearest atoms needn't all be bonded.", "host_band_edges_on_r²SCAN's_structure_with_the_mean_potentials_aligned": {"r²SCAN": {"valence_band_top_eV": 0.0, "conduction_band_bottom_eV": 4.91}, "HSE06": {"valence_band_top_eV": -0.65, "conduction_band_bottom_eV": 4.95}}, "host_static_permittivity_in_r²SCAN_principal_values": [7.8, 7.8, 9.2], "r²SCAN": {"moments_and_shares": "within VASP's atomic spheres", "nearest_atoms_of_the_replaced_atom_Å": {"N": [1.89, 1.89, 1.89, 1.9]}, "by_charge": {"+4": {"nearest_atoms_Å": {"N": [1.84, 1.9, 2.14], "Al": [2.38]}, "guest_off_its_site_Å": 1.37, "largest_move_of_a_host_atom_Å": 2.06, "the_cell's_moment_μB": 0, "highest_filled_orbital": {"eV": 0.13, "percent_on_the_guest": 3}, "lowest_empty_orbital": {"eV": 1.62, "percent_on_the_guest": 0}}, "0": {"is_settled": false, "nearest_atoms_Å": {"N": [1.93, 2.04, 2.05, 2.15]}, "guest_off_its_site_Å": 0.1, "largest_move_of_a_host_atom_Å": 0.17, "the_cell's_moment_μB": 2, "moment_on_the_guest_μB": 0.03, "highest_filled_orbital": {"eV": 0.24, "percent_on_the_guest": 6}, "lowest_empty_orbital": {"eV": 0.55, "percent_on_the_guest": 4}}, "-1": {"nearest_atoms_Å": {"N": [1.95, 1.96, 1.98, 2.29]}, "guest_off_its_site_Å": 0.17, "largest_move_of_a_host_atom_Å": 0.23, "percent_of_the_trapped_carrier_on_the_guest": 3}, "-2": {"no_atom_moved_in_this_functional": true, "nearest_atoms_Å": {"N": [2.01, 2.02, 2.02, 2.02]}, "guest_off_its_site_Å": 0.02, "largest_move_of_a_host_atom_Å": 0.14, "the_cell's_moment_μB": 0, "highest_filled_orbital": {"eV": 0.65, "percent_on_the_guest": 4}, "lowest_empty_orbital": {"eV": 5.96, "percent_on_the_guest": 0}}}}, "HSE06": {"moments_and_shares": "Hirshfeld's and Voronoi's, in our DFT code", "nearest_atoms_of_the_replaced_atom_Å": {"N": [1.89, 1.89, 1.89, 1.9]}, "by_charge": {"+4": {"nearest_atoms_Å": {"N": [1.86, 1.86, 2.15], "Al": [2.36]}, "guest_off_its_site_Å": 1.36, "largest_move_of_a_host_atom_Å": 2.07, "the_cell's_moment_μB": 0, "highest_filled_orbital": {"eV": 0.29, "percent_on_the_guest": 4}, "lowest_empty_orbital": {"eV": 2.68, "percent_on_the_guest": 2}}, "+1": {"nearest_atoms_Å": {"N": [2.07, 2.07, 2.07, 2.07]}, "guest_off_its_site_Å": 0.12, "largest_move_of_a_host_atom_Å": 0.23, "the_cell's_moment_μB": 3, "moment_on_the_guest_μB": 0.08, "highest_filled_orbital": {"eV": -0.05, "percent_on_the_guest": 8}, "lowest_empty_orbital": {"eV": 1.36, "percent_on_the_guest": 7}}, "0": {"nearest_atoms_Å": {"N": [1.88, 1.91, 2.19, 2.3]}, "guest_off_its_site_Å": 0.2, "largest_move_of_a_host_atom_Å": 0.24, "the_cell's_moment_μB": 2, "moment_on_the_guest_μB": 0.04, "highest_filled_orbital": {"eV": 0.09, "percent_on_the_guest": 6}, "lowest_empty_orbital": {"eV": 1.52, "percent_on_the_guest": 6}}, "-1": {"nearest_atoms_Å": {"N": [1.95, 1.96, 1.97, 2.28]}, "guest_off_its_site_Å": 0.17, "largest_move_of_a_host_atom_Å": 0.22, "the_cell's_moment_μB": 1, "moment_on_the_guest_μB": 0.02, "highest_filled_orbital": {"eV": 0.35, "percent_on_the_guest": 5}, "lowest_empty_orbital": {"eV": 1.9, "percent_on_the_guest": 5}}, "-2": {"no_atom_moved_in_this_functional": true, "nearest_atoms_Å": {"N": [2.01, 2.02, 2.02, 2.02]}, "guest_off_its_site_Å": 0.02, "largest_move_of_a_host_atom_Å": 0.14, "the_cell's_moment_μB": 0, "highest_filled_orbital": {"eV": 0.6, "percent_on_the_guest": 4}, "lowest_empty_orbital": {"eV": 6.67, "percent_on_the_guest": 0}}}}, "DD-RSH-CAM": {"moments_and_shares": "Hirshfeld's and Voronoi's, in our DFT code", "nearest_atoms_of_the_replaced_atom_Å": {"N": [1.89, 1.89, 1.89, 1.9]}, "by_charge": {"+4": {"nearest_atoms_Å": {"N": [1.84, 1.86, 2.16], "Al": [2.36]}, "guest_off_its_site_Å": 1.29, "largest_move_of_a_host_atom_Å": 2.09, "the_cell's_moment_μB": 0, "highest_filled_orbital": {"eV": 0.34, "percent_on_the_guest": 4}, "lowest_empty_orbital": {"eV": 3.91, "percent_on_the_guest": 4}}, "+1": {"nearest_atoms_Å": {"N": [2.04, 2.1, 2.1, 2.1]}, "guest_off_its_site_Å": 0.09, "largest_move_of_a_host_atom_Å": 0.24, "the_cell's_moment_μB": 3, "moment_on_the_guest_μB": 0.08, "highest_filled_orbital": {"eV": 0.0, "percent_on_the_guest": 7}, "lowest_empty_orbital": {"eV": 2.64, "percent_on_the_guest": 9}}, "0": {"nearest_atoms_Å": {"N": [1.89, 1.9, 2.22, 2.33]}, "guest_off_its_site_Å": 0.24, "largest_move_of_a_host_atom_Å": 0.25, "the_cell's_moment_μB": 2, "moment_on_the_guest_μB": 0.04, "highest_filled_orbital": {"eV": 0.12, "percent_on_the_guest": 6}, "lowest_empty_orbital": {"eV": 2.8, "percent_on_the_guest": 8}}, "-1": {"nearest_atoms_Å": {"N": [1.96, 1.96, 1.97, 2.34]}, "guest_off_its_site_Å": 0.2, "largest_move_of_a_host_atom_Å": 0.24, "the_cell's_moment_μB": 1, "moment_on_the_guest_μB": 0.02, "highest_filled_orbital": {"eV": 0.37, "percent_on_the_guest": 6}, "lowest_empty_orbital": {"eV": 3.31, "percent_on_the_guest": 5}}, "-2": {"nearest_atoms_Å": {"N": [2.03, 2.03, 2.03, 2.04]}, "guest_off_its_site_Å": 0.02, "largest_move_of_a_host_atom_Å": 0.16, "the_cell's_moment_μB": 0, "highest_filled_orbital": {"eV": 0.6, "percent_on_the_guest": 4}, "lowest_empty_orbital": {"eV": 7.55, "percent_on_the_guest": 1}}}}}, "structure": {"host": {"relaxed_in": "r²SCAN", "relaxed_by": "our DFT code", "cell": {"a": 3.107, "c": 4.979}, "sites": [["Al", "2b", "1/3", "2/3", 0], ["N", "2b", "1/3", "2/3", 0.3816]], "starting_structure": "a measured one from the Crystallography Open Database"}, "defect_in_r²SCAN": {"supercell_vectors_Å": [[7.768, 2.691, -4.979], [-1.554, 8.072, -4.979], [7.768, 2.691, 4.979]], "the_16_nearest_atoms_from_the_guest_by_charge_Å": {"+4": [["N", 1.04, -0.6, 1.4], ["N", 0.81, 1.67, 0.39], ["N", 0.79, -0.2, -1.98], ["Al", 0.86, 1.66, -1.47], ["N", 2.2, -1.04, 0.76], ["Al", -0.76, -1.16, -2.2], ["Al", -0.71, 2.46, 1.06], ["N", -2.27, 1.55, 0.46], ["Al", -2.63, -0.04, 1.24], ["Al", 2.31, -1.12, -1.4], ["N", 1.01, -0.41, 2.74], ["N", -2.31, -0.21, -2.05], ["Al", -2.27, 1.58, -1.46], ["N", -0.73, 2.47, -2.07], ["Al", 2.35, 2.46, 1.05], ["Al", -0.71, -3.27, 1.22]], "0, not settled": [["N", 1.62, -0.92, -0.51], ["N", -1.74, -0.92, -0.54], ["N", -0.06, 1.98, -0.54], ["N", -0.04, 0.03, 2.15], ["Al", 1.52, -0.87, -2.37], ["N", -0.03, 0.03, -2.98], ["Al", -1.59, -0.86, -2.41], ["Al", -0.05, 1.82, -2.42], ["Al", 1.53, -2.66, 0.08], ["Al", 3.07, 0.02, 0.08], ["Al", -1.58, -2.67, 0.1], ["Al", 1.55, -0.88, 2.55], ["Al", 1.54, 2.72, 0.1], ["Al", -1.63, -0.88, 2.57], ["Al", -0.04, 1.87, 2.57], ["Al", -3.18, 0.05, 0.1]], "-1": [["N", 1.51, -1.04, -0.68], ["N", -0.15, 1.83, -0.68], ["N", -0.15, -0.09, 1.97], ["N", -1.88, -1.08, -0.72], ["Al", 2.94, -0.1, -0.06], ["Al", 1.39, 2.6, -0.06], ["Al", -0.15, 1.69, 2.42], ["Al", 1.39, -0.97, 2.42], ["Al", 1.42, -0.98, -2.51], ["Al", -0.14, 1.72, -2.52], ["Al", 1.43, -2.75, -0.06], ["Al", -1.67, 2.62, -0.06], ["Al", -1.68, -0.96, 2.45], ["N", -0.13, -0.07, -3.15], ["Al", -1.68, -0.96, -2.61], ["Al", -1.67, -2.81, -0.03]], "-2": [["N", 0.0, 1.91, -0.64], ["N", 0.0, -0.01, 2.02], ["N", -1.66, -0.96, -0.64], ["N", 1.66, -0.96, -0.64], ["Al", 0.0, 1.77, 2.45], ["Al", -1.53, -0.89, 2.45], ["Al", 1.53, -0.89, 2.45], ["Al", 0.0, 1.78, -2.47], ["Al", -1.55, -0.89, -2.47], ["Al", 1.54, -0.9, -2.48], ["Al", 1.53, 2.67, -0.03], ["Al", 3.08, -0.02, -0.03], ["Al", -1.55, -2.67, -0.03], ["Al", -1.53, 2.68, -0.03], ["Al", 1.55, -2.67, -0.03], ["Al", -3.09, -0.02, -0.03]]}}}, "notes": {"on all the methods": ["Charges from +4 to −2 were calculated, in a supercell of 64 atoms whose images lie 9.6 Å apart. There, at one mean-value k-point, away from Γ, VASP relaxed 85 defect structures with PBEsol, and then, with r²SCAN, the best at each charge that the defect held. A relaxation stops, often at its first step in the second functional, once it is predicted to gain under 4 meV more in the first or 8 meV in the second (16 after its first step), and that gain is counted. One that runs out of steps may have up to 50 meV left. The size correction (after Kumagai and Oba) uses a static permittivity of 7.8 to 9.2 by axis. Of the structures in PBEsol, 48 began from random distortions, at charges of +4, +3, +2, 0, −1 and −2, and 30 of these came to no usable end. Where PBEsol left other forms near the best there, the lowest few were relaxed in r²SCAN too. Last, five in PBEsol began from the best structure of a nearby charge. That stage found no clearly lower state that is counted. After all that, three more structures were supplied, since other runs of ours suggested a lower state or a further stable charge. At +3 and +1 there were two from a separate search of ours for the same defect, in r²SCAN and HSE06, whose moves of the atoms were copied from a wider supercell. At +4 there was one that we had relaxed from the structure that was supplied at the next charge. Each was relaxed in r²SCAN in the first supercell and, if it was sound there, in the larger one, which decides. That lowered r²SCAN's own state by 0.52 eV at +4 and 0.66 eV at +3. At +1 it gave no clearly lower state that is counted in r²SCAN.", "This Li has no valence electron left to give once the defect's charge is −2, so at +4 the further holes are on the host's atoms.", "Only the nearest neighbours are listed, so longer bonds may be left out.", "Every value leaves out spin–orbit coupling, which in r²SCAN hardly changes the host's gap.", "The host was relaxed with its symmetry kept. On a coarser k-mesh that both codes took, VASP's gap with the supercell's PAW files differs from our DFT code's in HSE06 by −0.013 eV (−0.2%), and in DD-RSH-CAM by −0.056 eV (−0.9%). The conduction-band bottom is set by our DFT code's gap, so depths below it from VASP's cells would change by as much against VASP's own.", "DD-RSH-CAM's share of exact exchange comes from the electronic permittivity in r²SCAN, and wasn't made self-consistent. Fitted to the screening in the random-phase approximation on r²SCAN's bands, its inverse range is 1.43 Å⁻¹.", "The search can still miss a lower structure. In 91 settled defects of a random sample, twelve further random starting structures at each charge that they held lowered the least energy at some Fermi level by over 0.1 eV in 11, in r²SCAN's first supercell. The median of those falls was 0.4 eV (17% of the gap), and the largest 1.9 eV. Counting unstable charges too, 27 of 424 states fell by over 0.1 eV. This record's values include no such further random structures.", "To scale any error here, 0.1 eV is 1.8% of this crystal's gap in HSE06. The tests and other runs of ours that the methods' notes cite mostly used earlier builds of the programs."], "on r²SCAN": ["Aligned by the mean electrostatic potential, HSE06's valence-band top lies 0.65 eV below r²SCAN's, and its conduction-band bottom 0.04 eV above r²SCAN's, whose gap is 4.91 eV with the supercell's settings. Unless it is said below, a deep level stays put while those edges move, so its depth changes by that edge's shift.", "With r²SCAN, VASP also relaxed the states that are stable or nearly so in a larger supercell, of 156 atoms whose images lie 12.3 Å apart, and corrected them likewise. That changed their energies by −0.36 eV at +4, −0.23 eV at +3, −0.10 eV at +2, −0.04 eV at +1, +0.04 eV at 0, 0.00 eV at −1, +0.02 eV at −1 with the hole trapped and −0.04 eV at −2. The results include those changes, while the structures and the relaxation that follows a capture are the first cell's. Any other charge takes the change of the nearest one that was repeated without a trapped carrier. Counting from the valence-band top, the first cell alone gave (+4/0) at 0.13 eV; (0/−1) unsettled at 1.18 eV; (−1/−2) at 2.21 eV. Not all of that is settled. A still larger cell might move (+4/0) by up to as much again, either way.", "The level (0/−1) isn't settled, since if the localised hole comes out too deep, it comes out too near the valence band. The crossing (0/−2) doesn't depend on that, and lies 1.65 eV above the valence-band top. At the level (−1/−2) the hole is localised on a single N (one with 3 Al and 1 Li neighbours). Its energy is taken from the orbital that it empties, in the distorted cell with that orbital filled, since r²SCAN would spread it out, and moves with the valence-band top from r²SCAN to HSE06.", "At a charge of −2, it has 4 N at 2.02 Å, where Al had 4 N at 1.89 Å. At a charge of 0, with two unpaired electrons and 68% of the atoms' spin on three N, it has 4 N at 1.93 to 2.15 Å, where Al had 4 N at 1.89 Å. At a charge of +4, it has 3 N at 1.84 to 2.14 Å, where Al had 4 N at 1.89 Å (of which 2 N are now 2.55 to 2.95 Å away), and lies 1.4 Å off the site, and one N atom has moved 2.1 Å towards the defect's site, and two N have formed a bond of 1.36 Å. At a charge of −1 the defect has the localised hole. 69% of its orbital is on one N. The N's 3 bonds to Al, of 1.82 Å, lengthen by 0.06 Å, and its bond to Li, of 2.02 Å, lengthens by 0.26 Å.", "At a charge of +2 it or the atoms near it can rearrange, but the best such structure that was found misses being stable by 0.64 eV where it comes nearest: it has 4 N at 1.85 to 2.11 Å, where Al had 4 N at 1.89 Å, and lies 0.4 Å off the site, and 2 N atoms have moved 1.0 Å off their sites, and two N have formed a bond of 1.31 Å.", "At a charge of −1 the defect can capture an electron from the conduction-band bottom, which frees 3.45 eV. The atoms then move, by 1.1 amu^½ Å in mass-weighted distance, and give 0.79 eV to phonons, so the emission peaks at 2.66 eV. Of that relaxation, 0.23 eV is the correction for the cell's size, mostly for the ions' polarisation beyond it. The motion and its forces are only those within the cell. By the forces that set off that motion, the phonons' mean energy is 76 meV, and so the Huang–Rhys factor is 10. That makes the band 0.58 eV wide at half its height in the cold, and 0.61 eV at 300 K. The two states' parabolas cross 2.2 eV up, which is the classical barrier to capture without light. Any error in HSE06's gap passes into these energies. Stiff modes rule the phonons' mean energy, so the Huang–Rhys factor is a lower bound. In our tests of an earlier version of this method in GaN, emission peaks were 0.15 to 0.9 eV too low, or 4 to 26% of its gap.", "These numbers aren't settled, and are only for information. With the Fermi level at the valence-band top, the formation energy came out at 4.54 eV at a charge of 0. Counted from the valence-band top, the runs put the level (+4/0) at 0.23 eV and the level (0/−1) at 1.16 eV.", "With the Fermi level at the valence-band top, the formation energy is 5.54 eV at a charge of +1. By these runs that charge is never stable.", "N₂ is taken as no richer than at 1000 K and 1 bar, and all else is at 0 K. With the Fermi level less than 1.68 eV below the conduction-band bottom its energy is below zero, so it would form until it had pushed the Fermi level back.", "The energy at a charge of 0 and the levels beside it aren't settled, since they turn on whether one of its orbitals shifts with a band edge from r²SCAN to HSE06. The size correction reaches 2.9 eV in the first supercell, so the energy at a charge of +4 and +3 is less sure. HSE06 often makes so wide a gap too narrow, by a few tenths of an eV or, in the widest, by over 2 eV, so levels may lie further from one edge or both than is given, and one just inside the true gap may be missed. The edges' error also passes into the formation energies of charged states, and of those with a shallow or localised carrier.", "The chemical potentials rest on energies at 0 K in r²SCAN, by our DFT code, of the elements, the host and any competing phases, each relaxed within its symmetry and searched for lower magnetic states in small cells. Those phases were picked from lists of known and predicted crystals by earlier calculations and learned potentials' estimates, so one may have been missed. Unmeasured cells that seem to be only the host with a little of the guest weren't counted."], "on HSE06": ["Our DFT code then relaxed the perfect cell and 13 of the defect's structures in HSE06, on the same lattice. The perfect cell's atoms hardly moved. The valence-band top and the gap of 5.60 eV are HSE06's by our DFT code for the crystal's own cell, whose atoms were relaxed likewise, but on a k-mesh and with its symmetry kept. That hardly changed the gap.", "At each structure's end our DFT code searched for a lower electronic state, with the net spin free. The atoms were held in that search, so it can miss a state that is lower only once they have moved. For the states that count it found none more than 0.03 eV lower.", "At a charge of +1 the defect was also relaxed from this hybrid's state at a charge of 0, with a further hole put on another N nearby, which gave a lower state than it had until then. Last, this hybrid relaxed the defect straight from each supplied structure. At +4, +3 and +1 that gave the state that counts, whose gain on relaxing is from there.", "With r²SCAN, VASP also relaxed the states that are stable or nearly so in a larger supercell, of 156 atoms whose images lie 12.3 Å apart, and corrected them likewise. That changed their energies by −0.36 eV at +4, −0.23 eV at +3, −0.10 eV at +2, −0.04 eV at +1, +0.04 eV at 0, +0.02 eV at −1 and −0.04 eV at −2. HSE06 wasn't run in that cell, and its energies at those charges are given the same changes. A still larger cell might move a level by up to as much again, either way. Any other charge takes the change of the nearest one that was repeated without a trapped carrier. Where its own hole is spread and not trapped, that state takes the change of the one without it. But the hybrid's state takes 0.00 eV at +1 instead, which is r²SCAN's change for another of its structures or spins.", "As the Fermi level rises through the gap, the defect's charge goes from +4 to +1, then 0, then −1, then −2. (+4/+1) lies 0.27 eV above the valence-band top and 5.33 eV below the conduction-band bottom. It takes more than one electron at once (negative U), and there the charge +3 lies 0.03 eV higher and +2 lies 0.46 eV higher. (+1/0) lies 0.49 eV above the valence-band top and 5.11 eV below the conduction-band bottom. (0/−1) lies 1.08 eV above the valence-band top and 4.52 eV below the conduction-band bottom. (−1/−2) lies 1.81 eV above the valence-band top and 3.78 eV below the conduction-band bottom.", "Counting from the valence-band top, the study from r²SCAN's energies, in the same gap, has (+4/0) at 0.23 eV; (0/−1) unsettled at 1.16 eV; (−1/−2) at 2.14 eV. That study's energy at a charge of −1 isn't plain r²SCAN's, whose self-interaction tends to spread a carrier. The trapped hole's energy is taken from its orbital, as calculated in the same structure without that carrier. Not all of that study's levels are settled.", "At a charge of −2, it has 4 N at 2.02 Å, where Al had 4 N at 1.89 Å. At a charge of −1, with one unpaired electron and 63% of the atoms' spin on one N, it has 4 N at 1.95 to 2.28 Å, where Al had 4 N at 1.89 Å. At a charge of 0, with two unpaired electrons and 65% of the atoms' spin on two N, it has 3 N at 1.88 to 2.19 Å, where Al had 4 N at 1.89 Å (of which 1 N is now 2.30 Å away). At a charge of +1, with three unpaired electrons and 64% of the atoms' spin on three N, it has 4 N at 2.07 Å, where Al had 4 N at 1.89 Å. At a charge of +4, it has 3 N at 1.86 to 2.15 Å, where Al had 4 N at 1.89 Å (of which 2 N are now 2.54 to 2.92 Å away), and lies 1.4 Å off the site, and one N atom has moved 2.1 Å towards the defect's site, and two N have formed a bond of 1.32 Å.", "At a charge of +2 it can rearrange, but the best such structure that was found misses being stable by 0.46 eV where it comes nearest: it has 4 N at 1.83 to 2.11 Å, where Al had 4 N at 1.89 Å, and lies 0.4 Å off the site, and 2 N atoms have moved 1.1 Å off their sites, and two N have formed a bond of 1.26 Å.", "The defect's own relaxation in HSE06 gained 0.06 eV at +4, 0.31 eV at +3, 0.07 eV at +2, 0.05 eV at +1, 0.11 eV at 0, 0.02 eV at −1 and 0.00 eV at −2. With self-interaction taken out, the study in r²SCAN traps a hole 2.14 eV from the valence-band top, at a charge of −1. Methods can differ by half an eV or more on such a carrier, even on one structure.", "At a charge of −1 the defect can capture an electron from the conduction-band bottom, which frees 3.78 eV. The atoms then move, by 1.1 amu^½ Å in mass-weighted distance, and give 0.75 eV to phonons, so the emission peaks at 3.03 eV. Of that relaxation, 0.18 eV is the correction for the cell's size, mostly for the ions' polarisation beyond it. The motion and its forces are only those within the cell. By the forces that set off that motion, the phonons' mean energy is 77 meV, and so the Huang–Rhys factor is 9.7. That makes the band 0.57 eV wide at half its height in the cold, and 0.60 eV at 300 K. The two states' parabolas cross 3.0 eV up, which is the classical barrier to capture without light. Any error in HSE06's gap passes into these energies. Stiff modes rule the phonons' mean energy, so the Huang–Rhys factor is a lower bound. This hybrid's light, as it's calculated here, wasn't checked against measurement.", "That near the valence-band top, and at so high a charge, (+4/+1) may not lie in the gap at all, given the error of the correction for the cell's size.", "HSE06 often makes so wide a gap too narrow, by a few tenths of an eV or, in the widest, by over 2 eV, so levels may lie further from one edge or both than is given, and one just inside the true gap may be missed.", "The search can miss holes that are trapped on separate anions, and the hybrid was given a further start for them only where its notes say so, on one choice of atoms. So a state with several holes may lie lower than any here, by some tenths of an eV or more, which would move or add levels on the valence band's side.", "A further hole began with its spin parallel to the others. "], "on DD-RSH-CAM": ["Our DFT code then relaxed the perfect cell and 13 of the defect's structures in DD-RSH-CAM, on the same lattice. The perfect cell's atoms hardly moved. The valence-band top and the gap of 6.40 eV are DD-RSH-CAM's by our DFT code for the crystal's own cell, whose atoms were relaxed likewise, but on a k-mesh and with its symmetry kept. That hardly changed the gap. DD-RSH-CAM's share of exact exchange falls from 100% at short range to 24% at long range, which is the inverse of the crystal's electronic permittivity, and is half way between at 0.3 Å.", "At each structure's end our DFT code searched for a lower electronic state, with the net spin free. The atoms were held in that search, so it can miss a state that is lower only once they have moved. For the states that count it found none more than 0.03 eV lower.", "At a charge of +1 the defect was also relaxed from this hybrid's state at a charge of 0, with a further hole put on another N nearby, which gave a lower state than it had until then. Last, this hybrid relaxed the defect straight from each supplied structure. At +4, +3 and +1 that gave the state that counts, whose gain on relaxing is from there.", "With r²SCAN, VASP also relaxed the states that are stable or nearly so in a larger supercell, of 156 atoms whose images lie 12.3 Å apart, and corrected them likewise. That changed their energies by −0.36 eV at +4, −0.23 eV at +3, −0.10 eV at +2, −0.04 eV at +1, +0.04 eV at 0, +0.02 eV at −1 and −0.04 eV at −2. DD-RSH-CAM wasn't run in that cell, and its energies at those charges are given the same changes. A still larger cell might move a level by up to as much again, either way. Any other charge takes the change of the nearest one that was repeated without a trapped carrier. Where its own hole is spread and not trapped, that state takes the change of the one without it. But the hybrid's state takes 0.00 eV at +1 instead, which is r²SCAN's change for another of its structures or spins.", "As the Fermi level rises through the gap, the defect's charge goes from +4 to +1, then 0, then −1, then −2. (+4/+1) lies 0.77 eV above the valence-band top and 5.63 eV below the conduction-band bottom. It takes more than one electron at once (negative U), and there the charge +3 lies 0.08 eV higher and +2 lies 0.57 eV higher. (+1/0) lies 1.17 eV above the valence-band top and 5.22 eV below the conduction-band bottom. (0/−1) lies 1.78 eV above the valence-band top and 4.62 eV below the conduction-band bottom. (−1/−2) lies 2.51 eV above the valence-band top and 3.88 eV below the conduction-band bottom.", "Counting from the valence-band top, the study from r²SCAN's energies, in HSE06's gap of 5.6 eV, has (+4/0) at 0.23 eV; (0/−1) unsettled at 1.16 eV; (−1/−2) at 2.14 eV. That puts (+4/0) 5.37 eV and (−1/−2) 3.45 eV below HSE06's conduction-band bottom. That study's energy at a charge of −1 isn't plain r²SCAN's, whose self-interaction tends to spread a carrier. The trapped hole's energy is taken from its orbital, as calculated in the same structure without that carrier. Not all of that study's levels are settled.", "At a charge of −2, it has 4 N at 2.03 Å, where Al had 4 N at 1.89 Å. At a charge of −1, with one unpaired electron and 69% of the atoms' spin on one N, it has 4 N at 1.96 to 2.34 Å, where Al had 4 N at 1.89 Å. At a charge of 0, with two unpaired electrons and 70% of the atoms' spin on two N, it has 3 N at 1.89 to 2.22 Å, where Al had 4 N at 1.89 Å (of which 1 N is now 2.33 Å away). At a charge of +1, with three unpaired electrons and 71% of the atoms' spin on three N, it has 4 N at 2.04 to 2.10 Å, where Al had 4 N at 1.89 Å. At a charge of +4, it has 3 N at 1.84 to 2.16 Å, where Al had 4 N at 1.89 Å (of which 2 N are now 2.49 to 2.88 Å away), and lies 1.3 Å off the site, and one N atom has moved 2.1 Å off its site, and two N have formed a bond of 1.29 Å.", "At a charge of +2 it can rearrange, but the best such structure that was found misses being stable by 0.57 eV where it comes nearest: it has 4 N at 1.84 to 2.13 Å, where Al had 4 N at 1.89 Å, and lies 0.4 Å off the site, and 2 N atoms have moved 1.1 Å off their sites, and two N have formed a bond of 1.25 Å.", "The defect's own relaxation in DD-RSH-CAM gained 0.16 eV at +4, 0.32 eV at +3, 0.13 eV at +2, 0.15 eV at +1, 0.26 eV at 0, 0.05 eV at −1 and 0.01 eV at −2. With self-interaction taken out, the study in r²SCAN traps a hole 2.14 eV from the valence-band top, at a charge of −1. Methods can differ by half an eV or more on such a carrier, even on one structure.", "At a charge of −1 the defect can capture an electron from the conduction-band bottom, which frees 3.88 eV. The atoms then move, by 1.1 amu^½ Å in mass-weighted distance, and give 0.88 eV to phonons, so the emission peaks at 3.01 eV. Of that relaxation, 0.20 eV is the correction for the cell's size, mostly for the ions' polarisation beyond it. The motion and its forces are only those within the cell. By the forces that set off that motion, the phonons' mean energy is 77 meV, and so the Huang–Rhys factor is 11. That makes the band 0.61 eV wide at half its height in the cold, and 0.64 eV at 300 K. The two states' parabolas cross 2.6 eV up, which is the classical barrier to capture without light. Any error in DD-RSH-CAM's gap passes into these energies. Stiff modes rule the phonons' mean energy, so the Huang–Rhys factor is a lower bound. This hybrid's light, as it's calculated here, wasn't checked against measurement.", "The search can miss holes that are trapped on separate anions, and the hybrid was given a further start for them only where its notes say so, on one choice of atoms. So a state with several holes may lie lower than any here, by some tenths of an eV or more, which would move or add levels on the valence band's side.", "A further hole began with its spin parallel to the others. "]}, "run_times": ["HSE06 single point, with a search for lower states, in our DFT code (64 atoms): 76 s on 8 vCPUs (AMD EPYC).", "HSE06 relaxation, with a search for lower states, in our DFT code, 2 runs (64 atoms): 37 to 805 s each on 8 vCPUs (AMD EPYC, Intel Xeon).", "HSE06 band edges of the host in our DFT code, 2 runs (4 atoms): 5 to 7 s each on 16 vCPUs (AMD EPYC, Intel Xeon).", "HSE06 relaxation of the host's own cell in our DFT code (4 atoms): 16 s on 8 vCPUs (Intel Xeon).", "HSE06 relaxation, with a search for lower states, in our DFT code, 9 runs (64 atoms): 10 to 25 s each on one H200.", "DD-RSH-CAM single point, with a search for lower states, in our DFT code (64 atoms): 127 s on 8 vCPUs (AMD EPYC).", "DD-RSH-CAM relaxation, with a search for lower states, in our DFT code, 2 runs (64 atoms): 60 to 1,424 s each on 8 vCPUs (AMD EPYC, Intel Xeon).", "DD-RSH-CAM band edges of the host in our DFT code (4 atoms): 6 s on 16 vCPUs (AMD EPYC).", "DD-RSH-CAM relaxation of the host's own cell in our DFT code (4 atoms): 20 s on 8 vCPUs (Intel Xeon).", "DD-RSH-CAM relaxation, with a search for lower states, in our DFT code, 9 runs (64 atoms): 15 to 42 s each on one H200.", "HSE06 relaxation, with a search for lower states, in our DFT code, 3 runs (64 atoms): 13 to 19 s each on one H100.", "HSE06 single point, with a search for lower states, in our DFT code (64 atoms): 10 s on one H200.", "DD-RSH-CAM relaxation, with a search for lower states, in our DFT code, 3 runs (64 atoms): 20 to 28 s each on one H100.", "DD-RSH-CAM single point, with a search for lower states, in our DFT code (64 atoms): 13 s on one H200.", "HSE06 single point of a reference in our DFT code, 2 runs (1 atoms): 12 to 15 s each on 8 vCPUs (AMD EPYC, Intel Xeon).", "r²SCAN single point, with a search for lower states, in our DFT code, 5 runs (64 atoms): 32 to 96 s each on 8 vCPUs (AMD EPYC, AMD EPYC 9755, Intel Xeon).", "r²SCAN single point of a reference in our DFT code, 2 runs (1 atoms): 3 to 6 s each on 8 vCPUs (AMD EPYC, Intel Xeon)."]}